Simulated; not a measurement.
{"formula": "BaCaTe2", "space_group": "I4_1/amd", "property": "effective masses", "method": {"name": "r²SCAN+rVV10 without spin–orbit coupling or phonons, as the bare bands' conductivity masses, averaged over each edge's carriers at 300 K", "program": "The DFT code and BoltzTraP2 26.3.1", "known_error": "In our tests against HSE06 with spin–orbit coupling, r²SCAN's mean masses were 8% off for the electrons of 12 semiconductors and 13% off for the holes of nine, which were mostly too light."}, "notes": ["A carrier's mass is the harmonic mean over directions.", "The distance to the next band is the least at one k-point, among the states within 0.1 eV of the edge.", "Spin–orbit coupling on its heavy atoms can change the masses markedly.", "Spin–orbit coupling splits a degenerate valence top, and can make the holes' density-of-states mass lighter.", "The remaining notes are on the crystal's structure and ground state.", "The gap in r²SCAN+rVV10 is typically 20 to 30% too narrow, by our tests.", "With spin–orbit coupling a gap in r²SCAN+rVV10 is usually too narrow, so it needn't be nearer the real one than the gap without."], "caution": "The crystal's structure or ground state is in some doubt; see the notes after the results.", "values": {"electron_mass_mₑ": 0.4, "electron_masses_by_direction_mₑ": {"in the ab plane": 0.37, "along c": 0.49}, "electron_density_of_states_mass_mₑ": 0.71, "effective_density_of_conduction_states_at_300_K_per_cm3": 1.5e+19, "conduction_bottom_at": "Γ", "distance_to_the_next_conduction_band_eV": 0.0, "hole_mass_mₑ": 0.6, "hole_masses_by_direction_mₑ": {"in the ab plane": 0.49, "along c": 1.0}, "hole_density_of_states_mass_mₑ": 1.1, "effective_density_of_valence_states_at_300_K_per_cm3": 2.8e+19, "valence_top_at": "Γ", "distance_to_the_next_valence_band_eV": 0.0}, "structure": {"origin_choice": 2, "cell": {"a": 6.753, "c": 13.287}, "sites": [["Ba", "4a", 0, 0.75, 0.125], ["Ca", "4b", 0, 0.25, 0.375], ["Te", "8e", 0, 0.25, 0.1376]], "relaxed_in": "r²SCAN+rVV10", "starting_structure": "a calculated one from the Alexandria database"}, "ground_state": {"method": "r²SCAN+rVV10", "program": "dft", "energy_above_hull_meV_per_atom": 57, "magnetic_order": "none"}, "notes_on_the_results": {"notes": ["Two bands meet at the valence top, to within 5 meV.", "The remaining notes are on the crystal's structure and ground state.", "Another structure of this formula, one from Alexandria in space group R-3m, lies 31 meV per atom below the crystal."]}, "run_times": {"this_property": ["r²SCAN+rVV10 single point with band energies (8 atoms, 32 k-points, bands at 27 k-points): 16 s on 4 vCPUs (Intel Xeon).", "r²SCAN+rVV10 single point with band energies, 5 runs (8 atoms, 32 k-points): from 9 s (bands at 320 k-points) to 24 s (bands at 246 k-points) on 16 vCPUs, summing to 78 s.", "BoltzTraP2, band interpolation and Boltzmann transport (8 atoms, 8 bands, 593 irreducible k-points): 12 s on 4 vCPUs (AMD EPYC).", "Together these used 23 vCPU-minutes."]}}